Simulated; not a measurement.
{"formula": "Na2GdOsO6", "space_group": "C2/m", "property": "altermagnetism and spin splitting", "method": {"name": "r²SCAN", "program": "dft", "known_error": "Its classing of a given order agreed with a second analysis for all 137 antiferromagnets in our tests, so it is as sure as the calculated order and structure."}, "notes": ["These values belong to the calculated collinear order, which may well not be the real one, and another order would have others.", "The values leave out spin–orbit coupling.", "The remaining notes are on the crystal's structure and ground state.", "Without a U, r²SCAN can turn an insulating oxide or halide with moments into a metal.", "The magnetic orders were compared without spin–orbit coupling, which is strong on Os, and can change which is lowest.", "r²SCAN can give a metal moments that are too large, or that the real one lacks, and can choose the wrong order."], "caution": "The crystal's structure or ground state is in some doubt; see the notes after the results.", "structure": {"cell": {"a": 9.648, "b": 5.76, "c": 5.65, "beta": 124.5}, "sites": [["Na", "4i", 0.2475, 0, 0.7233], ["Gd", "2a", 0, 0, 0], ["Os", "2d", 0, 0.5, 0.5], ["O", "4i", 0.2786, 0, 0.1736], ["O", "8j", 0.0572, 0.2701, 0.3333]], "relaxed_in": "r²SCAN", "starting_structure": "a calculated one, made by putting other elements into a structure from the Materials Project or the Crystallography Open Database and relaxing it with the learned potential PET-OMat"}, "values": {"is_altermagnet": false, "largest_spin_moment_within_a_sphere_μB": 6.83}, "ground_state": {"method": "r²SCAN", "program": "dft", "energy_above_hull_meV_per_atom": 31, "magnetic_order": "antiferromagnetic", "kind_of_order_is_decided_in_this_method": false}, "notes_on_the_results": {"notes": ["In the calculated order, Os spins are parallel out to 5.62 Å, and opposed in all of the Os–Os pairs at 5.65 Å and in all at 5.71 Å. In the calculated order, Gd spins are parallel out to 5.62 Å, and opposed in all of the Gd–Gd pairs at 5.65 Å and in all at 5.71 Å. The real crystal's pattern can be another.", "It isn't an altermagnet, since a translation takes one spin's atoms to the other's, which makes the two spins' bands the same at every k-point. None of the orders that were searched is one.", "The remaining notes are on the crystal's structure and ground state.", "The magnetic order is undecided, since the lowest states are too close to rank with confidence."]}}